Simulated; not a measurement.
{"formula": "Ti6Ga2C", "space_group": "Fm-3m", "property": "surface energy and work function", "of": {"face": "(1 1 1)", "termination": "Ti3Ga, with C at 1.20 Å beneath it as cut"}, "method": {"name": "r²SCAN on a slab", "program": "dft", "known_error": "In our r²SCAN tests on four faces of Fe and Ni, work functions were 0.25 to 1.0 eV too low, and Fe's mean surface energy matched measurement; other magnets' are untested."}, "notes": ["The slab was started in the crystal's magnetic order, and no other was tried at the face.", "The surface stress is rough: in our test on one face of a metal, it went from 0.8 to 1.9 N/m with the mesh and the thickness.", "The cut breaks 20.7 Ti–Ga (2.89 Å) and 20.7 Ti–Ti (2.84 Å) bonds per nm², for the two new faces together.", "The slab is bare and stoichiometric. A learned potential (PET-OMat) chose its cut and starting positions, from which r²SCAN relaxed it. A reconstruction may have been missed, and no other thickness was tried."], "caution": "The crystal's structure or ground state is in some doubt; see the notes after the results.", "structure": {"cell": {"a": 8.174}, "sites": [["Ti", "24e", 0.2546, 0, 0], ["Ga", "8c", 0.25, 0.25, 0.25], ["C", "4a", 0, 0, 0]], "relaxed_in": "r²SCAN", "starting_structure": "a calculated one from the Alexandria database", "slab": {"atoms": 27, "thickness_A": 14.2, "surface_cell": {"a": 5.78, "b": 5.78, "gamma": 120.0}}}, "values": {"surface_energy_J_per_m2": 1.83, "work_function_eV": 4.11, "tensile_surface_stress_averaged_over_directions_N_per_m": 1.8, "outer_atoms_move_out_from_slab_middle_A": {"Ga": 0.04, "Ti": 0.0}}, "ground_state": {"method": "r²SCAN", "program": "dft", "energy_above_hull_meV_per_atom": 65, "magnetic_order": "ferromagnetic"}, "notes_on_the_results": {"notes": ["The remaining notes are on the crystal's structure and ground state.", "DFT often gives a metal weak moments that the real one lacks, so this one's may not be real."]}, "run_times": {"this_property": ["The learned potential PET-OMat, first guess at the structure, which DFT may not use (9 atoms): 15 s on 4 vCPUs (AMD EPYC).", "The learned potential PET-OMat, screening and relaxations of candidate slabs, 3 runs (at most 96 atoms): from 30 s (1 face) to 86 s (7 faces) on 16 vCPUs (AMD EPYC), summing to 2.8 min.", "r²SCAN relaxation in a fixed cell, 4 runs (spin-polarised, cell with vacuum): from 47 s (27 atoms, 49 k-points, 4 steps) to 2.5 min (36 atoms, 35 k-points, 6 steps) on 16 vCPUs, summing to 6.5 min.", "r²SCAN single point, 6 runs (spin-polarised): from 30 s (9 atoms, 1,600 k-points) to 5.0 min (36 atoms, 70 k-points, cell with vacuum) on 16 vCPUs, summing to 13 min.", "r²SCAN single point (9 atoms, 1,400 k-points, spin-polarised): 3.6 min on 4 vCPUs (Intel Xeon).", "Together these used 6.3 vCPU-hours.", "These runs were for 4 cuts of its faces together."]}}